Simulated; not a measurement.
{"material": "amorphous Al₀.₉Ti₀.₁O₁.₅₅ on GaN", "family": "amorphous insulators on GaN and silicon carbide", "design": {"channel": "GaN", "host": "Al", "guest": "Ti", "share": 0.1, "nitrogen": 0}, "what": "one periodic stack of amorphous Al₀.₉Ti₀.₁O₁.₅₅ and GaN(0001), with two interfaces", "formula": "Al44Ga120Ti5H18N120O85", "method": "Quenched from the melt with the learned potential PET-MAD, and partly relaxed in r²SCAN with the channel's inner planes held. The barriers use this stack's line-up, HSE06 edges for the channel, and dielectric-dependent PBE0 edges for the vibrating glass. The channel is two mirrored halves, whose backs are capped with hydrogen and face each other across a gap.", "check_against_measurements": {"summary": "Barriers for holes were compared with 18 photoemission values from three groups, mostly of simple oxides on GaN. A change of insulator within one group's values was 0.63 eV off, against 1.03 eV for predicting no change, but among the metal oxides alone it was hardly better than predicting no change. Barriers for electrons failed the same check (1.6 eV off, no better than no change), and oxynitrides, the interface's own dipole and the other properties are unchecked.", "properties": {"barrier for holes": {"bar": "missed, with an error in a change of 0.63 eV, where 0.5 was allowed and predicting no change gives 1.03", "least_change_taken_as_resolved": "0.65 eV"}}, "failed": {"barrier for electrons": "an error in a change of 1.63 eV, against a bar of 0.50 and 1.60 for predicting no change"}}, "known_limit": "Against 12 measured cases on GaN and SiC, ten of this method's conduction edges were within about 0.8 eV, as often high as low. MgO's was about 3 eV too low, and that of an oxide of Al and Ti 1.5 eV too high. So a change in the barrier for electrons between insulators was no better than predicting none.", "caveats": ["By our own rule, a cell is partly crystallised if its cations' strongest Bragg peak is over half a perfect crystal's. Glassy ones have 0.15 to 0.4 of it, and some lie between.", "The hybrid's gaps of these glasses can miss those of real films by about 2 eV either way. Silica's is 9.9 eV against a measured 8.9 (Afanas'ev and Stesmans, 2000), and MgO's barriers on GaN are 2.3 eV for holes and 0.1 for electrons, against a measured 1.2 and 2.8 (Supardan and colleagues, 2019)."], "why_null": "On GaN, this method put the conduction edge about 3 eV too low for MgO, and 1.5 eV too high for an oxide of Al and Ti, so it gives no barrier for electrons for insulators like those.", "against_photoemission": "This very pair wasn't compared. In the check's Al₂O₃ on GaN, the insulator's conduction edge over the channel's valence edge is 0.13 eV above the median of 3 series of measurements (whose values span 0.8 eV), and the barrier for holes is within 0.1 eV of the median of 2 series of measurements (whose values span 0.8 eV). This design may miss by another amount.", "quench_ps": 13.8, "partly_crystallised": false, "strongest_bragg_peak_of_the_cations": 0.329, "barriers_ev": {"electrons": null, "holes": 0.782}, "r2scan_gap_at_one_k_point_ev": 1.776, "largest_force_left_ev_angstrom": 0.069, "structure_from_learned_potential": {"lattice_angstrom": [[9.567, 5.524, 0.0], [-9.567, 5.524, 0.0], [0.0, 0.0, 45.213]], "sites_fractional": [["Ga", 0.0046, 0.5, 0.6195], ["Ga", 0.1663, 0.8354, 0.6144], ["Ga", 0.0011, 0.0081, 0.6204], ["Ga", 0.1677, 0.339, 0.6176], ["Ga", 0.3377, 0.6771, 0.6201], ["Ga", 0.3278, 0.1702, 0.6205], ["Ga", 0.4997, 0.5026, 0.6216], ["Ga", 0.6641, 0.8314, 0.6207], ["Ga", 0.5071, 0.0096, 0.6225], ["Ga", 0.6757, 0.338, 0.6209], ["Ga", 0.8411, 0.668, 0.6227], ["Ga", 0.8326, 0.1633, 0.6235], ["N", 0.1681, 0.6701, 0.6056], ["N", 0.3349, 0.004, 0.6078], ["N", 0.1657, 0.1699, 0.6045], ["N", 0.3373, 0.5091, 0.606], ["N", 0.504, 0.8431, 0.606], ["N", 0.503, 0.3346, 0.6082], ["N", 0.6712, 0.6651, 0.6078], ["N", 0.8312, 0.9976, 0.6062], ["N", 0.6698, 0.1702, 0.6068], ["N", 0.8382, 0.5035, 0.6062], ["N", 0.0011, 0.8391, 0.6069], ["N", 0.9953, 0.33, 0.6056], ["Ga", 0.1669, 0.6656, 0.5621], ["Ga", 0.3356, 0.002, 0.563], ["Ga", 0.1661, 0.1665, 0.5623], ["Ga", 0.3344, 0.5014, 0.5629], ["Ga", 0.5013, 0.8353, 0.5632], ["Ga", 0.5011, 0.3341, 0.5639], ["Ga", 0.6675, 0.6664, 0.564], ["Ga", 0.8327, 0.0002, 0.5635], ["Ga", 0.6679, 0.167, 0.5637], ["Ga", 0.8336, 0.5004, 0.5633], ["Ga", 0.9981, 0.8339, 0.5627], ["Ga", 0.998, 0.3315, 0.563], ["N", 0.0, 0.5, 0.549], ["N", 0.1667, 0.8333, 0.549], ["N", 0.0, 0.0, 0.549], ["N", 0.1667, 0.3333, 0.549], ["N", 0.3333, 0.6667, 0.549], ["N", 0.3333, 0.1667, 0.549], ["N", 0.5, 0.5, 0.549], ["N", 0.6667, 0.8333, 0.549], ["N", 0.5, 0.0, 0.549], ["N", 0.6667, 0.3333, 0.549], ["N", 0.8333, 0.6667, 0.549], ["N", 0.8333, 0.1667, 0.549], ["Ga", 0.0, 0.5, 0.5057], ["Ga", 0.1667, 0.8333, 0.5057], ["Ga", 0.0, 0.0, 0.5057], ["Ga", 0.1667, 0.3333, 0.5057], ["Ga", 0.3333, 0.6667, 0.5057], ["Ga", 0.3333, 0.1667, 0.5057], ["Ga", 0.5, 0.5, 0.5057], ["Ga", 0.6667, 0.8333, 0.5057], ["Ga", 0.5, 0.0, 0.5057], ["Ga", 0.6667, 0.3333, 0.5057], ["Ga", 0.8333, 0.6667, 0.5057], ["Ga", 0.8333, 0.1667, 0.5057], ["N", 0.1667, 0.6667, 0.4915], ["N", 0.3333, 1.0, 0.4915], ["N", 0.1667, 0.1667, 0.4915], ["N", 0.3333, 0.5, 0.4915], ["N", 0.5, 0.8333, 0.4915], ["N", 0.5, 0.3333, 0.4915], ["N", 0.6667, 0.6667, 0.4915], ["N", 0.8333, 1.0, 0.4915], ["N", 0.6667, 0.1667, 0.4915], ["N", 0.8333, 0.5, 0.4915], ["N", 0.0, 0.8333, 0.4915], ["N", 1.0, 0.3333, 0.4915], ["Ga", 0.1667, 0.6667, 0.4482], ["Ga", 0.3333, 1.0, 0.4482], ["Ga", 0.1667, 0.1667, 0.4482], ["Ga", 0.3333, 0.5, 0.4482], ["Ga", 0.5, 0.8333, 0.4482], ["Ga", 0.5, 0.3333, 0.4482], ["Ga", 0.6667, 0.6667, 0.4482], ["Ga", 0.8333, 1.0, 0.4482], ["Ga", 0.6667, 0.1667, 0.4482], ["Ga", 0.8333, 0.5, 0.4482], ["Ga", 0.0, 0.8333, 0.4482], ["Ga", 1.0, 0.3333, 0.4482], ["N", 0.0, 0.5, 0.4341], ["N", 0.1667, 0.8333, 0.4341], ["N", 0.0, 0.0, 0.4341], ["N", 0.1667, 0.3333, 0.4341], ["N", 0.3333, 0.6667, 0.4341], ["N", 0.3333, 0.1667, 0.4341], ["N", 0.5, 0.5, 0.4341], ["N", 0.6667, 0.8333, 0.4341], ["N", 0.5, 0.0, 0.4341], ["N", 0.6667, 0.3333, 0.4341], ["N", 0.8333, 0.6667, 0.4341], ["N", 0.8333, 0.1667, 0.4341], ["Ga", 0.0, 0.5, 0.3908], ["Ga", 0.1667, 0.8333, 0.3908], ["Ga", 0.0, 0.0, 0.3908], ["Ga", 0.1667, 0.3333, 0.3908], ["Ga", 0.3333, 0.6667, 0.3908], ["Ga", 0.3333, 0.1667, 0.3908], ["Ga", 0.5, 0.5, 0.3908], ["Ga", 0.6667, 0.8333, 0.3908], ["Ga", 0.5, 0.0, 0.3908], ["Ga", 0.6667, 0.3333, 0.3908], ["Ga", 0.8333, 0.6667, 0.3908], ["Ga", 0.8333, 0.1667, 0.3908], ["N", 0.1667, 0.6667, 0.3766], ["N", 0.3333, 1.0, 0.3766], ["N", 0.1667, 0.1667, 0.3766], ["N", 0.3333, 0.5, 0.3766], ["N", 0.5, 0.8333, 0.3766], ["N", 0.5, 0.3333, 0.3766], ["N", 0.6667, 0.6667, 0.3766], ["N", 0.8333, 1.0, 0.3766], ["N", 0.6667, 0.1667, 0.3766], ["N", 0.8333, 0.5, 0.3766], ["N", 0.0, 0.8333, 0.3766], ["N", 1.0, 0.3333, 0.3766], ["H", 0.3333, 1.0, 0.3541], ["H", 0.1667, 0.1667, 0.3541], ["H", 0.3333, 0.5, 0.3541], ["H", 0.5, 0.8333, 0.3541], ["H", 0.6667, 0.6667, 0.3541], ["H", 0.6667, 0.1667, 0.3541], ["H", 0.8333, 0.5, 0.3541], ["H", 0.0, 0.8333, 0.3541], ["H", 1.0, 0.3333, 0.3541], ["Ga", 0.0057, 0.4984, 0.0002], ["Ga", 0.1751, 0.8267, 0.9994], ["Ga", 0.992, 0.9844, 0.0002], ["Ga", 0.1601, 0.3192, 0.0], ["Ga", 0.3303, 0.659, 0.0014], ["Ga", 0.3325, 0.1561, 0.002], ["Ga", 0.4911, 0.4828, 0.001], ["Ga", 0.6589, 0.8161, 0.0002], ["Ga", 0.505, 0.0006, 0.9995], ["Ga", 0.6742, 0.3313, 0.0005], ["Ga", 0.8347, 0.655, 0.9987], ["Ga", 0.8304, 0.1576, 0.0035], ["N", 0.1694, 0.6626, 0.0158], ["N", 0.336, 0.9937, 0.0151], ["N", 0.1616, 0.1535, 0.0143], ["N", 0.327, 0.4887, 0.0146], ["N", 0.4997, 0.8293, 0.0132], ["N", 0.5022, 0.324, 0.0139], ["N", 0.664, 0.6517, 0.014], ["N", 0.8268, 0.9858, 0.0148], ["N", 0.668, 0.164, 0.0155], ["N", 0.838, 0.4962, 0.0148], ["N", 0.003, 0.8242, 0.0124], ["N", 0.9997, 0.3276, 0.0141], ["Ga", 0.167, 0.6666, 0.0581], ["Ga", 0.3336, 0.9987, 0.0577], ["Ga", 0.1658, 0.1651, 0.0576], ["Ga", 0.3323, 0.4986, 0.0577], ["Ga", 0.5002, 0.8335, 0.0571], ["Ga", 0.5009, 0.3325, 0.0576], ["Ga", 0.6669, 0.6647, 0.0573], ["Ga", 0.8325, 0.9976, 0.0579], ["Ga", 0.6662, 0.1665, 0.0581], ["Ga", 0.8342, 0.5001, 0.0576], ["Ga", 0.0008, 0.8319, 0.0568], ["Ga", 0.0008, 0.3338, 0.0576], ["N", 0.0, 0.5, 0.0716], ["N", 0.1667, 0.8333, 0.0716], ["N", 0.0, 0.0, 0.0716], ["N", 0.1667, 0.3333, 0.0716], ["N", 0.3333, 0.6667, 0.0716], ["N", 0.3333, 0.1667, 0.0716], ["N", 0.5, 0.5, 0.0716], ["N", 0.6667, 0.8333, 0.0716], ["N", 0.5, 0.0, 0.0716], ["N", 0.6667, 0.3333, 0.0716], ["N", 0.8333, 0.6667, 0.0716], ["N", 0.8333, 0.1667, 0.0716], ["Ga", 0.0, 0.5, 0.1149], ["Ga", 0.1667, 0.8333, 0.1149], ["Ga", 0.0, 0.0, 0.1149], ["Ga", 0.1667, 0.3333, 0.1149], ["Ga", 0.3333, 0.6667, 0.1149], ["Ga", 0.3333, 0.1667, 0.1149], ["Ga", 0.5, 0.5, 0.1149], ["Ga", 0.6667, 0.8333, 0.1149], ["Ga", 0.5, 0.0, 0.1149], ["Ga", 0.6667, 0.3333, 0.1149], ["Ga", 0.8333, 0.6667, 0.1149], ["Ga", 0.8333, 0.1667, 0.1149], ["N", 0.1667, 0.6667, 0.129], ["N", 0.3333, 1.0, 0.129], ["N", 0.1667, 0.1667, 0.129], ["N", 0.3333, 0.5, 0.129], ["N", 0.5, 0.8333, 0.129], ["N", 0.5, 0.3333, 0.129], ["N", 0.6667, 0.6667, 0.129], ["N", 0.8333, 1.0, 0.129], ["N", 0.6667, 0.1667, 0.129], ["N", 0.8333, 0.5, 0.129], ["N", 0.0, 0.8333, 0.129], ["N", 1.0, 0.3333, 0.129], ["Ga", 0.1667, 0.6667, 0.1723], ["Ga", 0.3333, 1.0, 0.1723], ["Ga", 0.1667, 0.1667, 0.1723], ["Ga", 0.3333, 0.5, 0.1723], ["Ga", 0.5, 0.8333, 0.1723], ["Ga", 0.5, 0.3333, 0.1723], ["Ga", 0.6667, 0.6667, 0.1723], ["Ga", 0.8333, 1.0, 0.1723], ["Ga", 0.6667, 0.1667, 0.1723], ["Ga", 0.8333, 0.5, 0.1723], ["Ga", 0.0, 0.8333, 0.1723], ["Ga", 1.0, 0.3333, 0.1723], ["N", 0.0, 0.5, 0.1865], ["N", 0.1667, 0.8333, 0.1865], ["N", 0.0, 0.0, 0.1865], ["N", 0.1667, 0.3333, 0.1865], ["N", 0.3333, 0.6667, 0.1865], ["N", 0.3333, 0.1667, 0.1865], ["N", 0.5, 0.5, 0.1865], ["N", 0.6667, 0.8333, 0.1865], ["N", 0.5, 0.0, 0.1865], ["N", 0.6667, 0.3333, 0.1865], ["N", 0.8333, 0.6667, 0.1865], ["N", 0.8333, 0.1667, 0.1865], ["Ga", 0.0, 0.5, 0.2298], ["Ga", 0.1667, 0.8333, 0.2298], ["Ga", 0.0, 0.0, 0.2298], ["Ga", 0.1667, 0.3333, 0.2298], ["Ga", 0.3333, 0.6667, 0.2298], ["Ga", 0.3333, 0.1667, 0.2298], ["Ga", 0.5, 0.5, 0.2298], ["Ga", 0.6667, 0.8333, 0.2298], ["Ga", 0.5, 0.0, 0.2298], ["Ga", 0.6667, 0.3333, 0.2298], ["Ga", 0.8333, 0.6667, 0.2298], ["Ga", 0.8333, 0.1667, 0.2298], ["N", 0.1667, 0.6667, 0.2439], ["N", 0.3333, 1.0, 0.2439], ["N", 0.1667, 0.1667, 0.2439], ["N", 0.3333, 0.5, 0.2439], ["N", 0.5, 0.8333, 0.2439], ["N", 0.5, 0.3333, 0.2439], ["N", 0.6667, 0.6667, 0.2439], ["N", 0.8333, 1.0, 0.2439], ["N", 0.6667, 0.1667, 0.2439], ["N", 0.8333, 0.5, 0.2439], ["N", 0.0, 0.8333, 0.2439], ["N", 1.0, 0.3333, 0.2439], ["H", 0.3333, 1.0, 0.2665], ["H", 0.1667, 0.1667, 0.2665], ["H", 0.3333, 0.5, 0.2665], ["H", 0.5, 0.8333, 0.2665], ["H", 0.6667, 0.6667, 0.2665], ["H", 0.6667, 0.1667, 0.2665], ["H", 0.8333, 0.5, 0.2665], ["H", 0.0, 0.8333, 0.2665], ["H", 1.0, 0.3333, 0.2665], ["Ti", 0.4743, 0.6614, 0.6875], ["O", 0.8261, 0.2303, 0.8597], ["Al", 0.8531, 0.2436, 0.8193], ["O", 0.7736, 0.0071, 0.7143], ["Al", 0.8845, 0.9521, 0.8883], ["Al", 0.9824, 0.3985, 0.7599], ["O", 0.9451, 0.3921, 0.7068], ["O", 0.2771, 0.2811, 0.7083], ["O", 0.5519, 0.9738, 0.8676], ["O", 0.4798, 0.4958, 0.6627], ["O", 0.0753, 0.6971, 0.8058], ["O", 0.2609, 0.1517, 0.8557], ["O", 0.5283, 0.159, 0.8449], ["Al", 0.4113, 0.3334, 0.6812], ["O", 0.5337, 0.2284, 0.7666], ["O", 0.1819, 0.1884, 0.7974], ["Al", 0.3016, 0.5607, 0.8801], ["O", 0.0545, 0.5786, 0.7529], ["O", 0.9772, 0.6739, 0.8597], ["Al", 0.418, 0.969, 0.8381], ["O", 0.7287, 0.6003, 0.7623], ["Al", 0.7942, 0.7811, 0.9437], ["O", 0.5219, 0.6102, 0.8033], ["Al", 0.0741, 0.81, 0.8335], ["O", 0.2759, 0.8564, 0.7572], ["Al", 0.9555, 0.0348, 0.8331], ["O", 0.511, 0.2819, 0.7024], ["O", 0.0258, 0.4957, 0.6595], ["Ti", 0.7212, 0.2125, 0.9389], ["O", 0.8899, 0.339, 0.9181], ["O", 0.9254, 0.9514, 0.959], ["O", 0.8244, 0.1409, 0.9628], ["Ti", 0.0431, 0.1798, 0.7747], ["O", 0.3421, 0.4422, 0.855], ["O", 0.3473, 0.0305, 0.8062], ["O", 0.1276, 0.2486, 0.9595], ["O", 0.5252, 0.0543, 0.9599], ["O", 0.899, 0.0995, 0.9095], ["O", 0.4209, 0.4394, 0.961], ["O", 0.2728, 0.5215, 0.7034], ["O", 0.85, 0.8451, 0.7003], ["O", 0.9084, 0.1215, 0.8071], ["O", 0.6996, 0.201, 0.8006], ["Al", 0.5678, 0.8693, 0.7423], ["Al", 0.3586, 0.0104, 0.9439], ["O", 0.6268, 0.7433, 0.96], ["O", 0.8199, 0.5496, 0.7088], ["Al", 0.388, 0.8684, 0.6819], ["O", 0.276, 0.6837, 0.9043], ["O", 0.9022, 0.6596, 0.6606], ["Al", 0.2154, 0.2801, 0.8721], ["O", 0.7821, 0.5065, 0.9002], ["Al", 0.4322, 0.703, 0.7974], ["Al", 0.7951, 0.5442, 0.8613], ["Al", 0.4063, 0.0333, 0.7681], ["O", 0.9913, 0.3978, 0.804], ["Al", 0.1966, 0.9033, 0.7279], ["Ti", 0.8887, 0.5189, 0.9299], ["O", 0.3289, 0.6431, 0.9603], ["Al", 0.8089, 0.9628, 0.6774], ["O", 0.0284, 0.2293, 0.7016], ["Al", 0.1336, 0.1882, 0.6785], ["O", 0.0353, 0.9466, 0.8927], ["O", 0.1668, 0.5796, 0.8567], ["O", 0.7875, 0.9285, 0.854], ["O", 0.312, 0.9944, 0.9081], ["Al", 0.6898, 0.201, 0.7589], ["Al", 0.5999, 0.199, 0.6862], ["Al", 0.9645, 0.2644, 0.8872], ["Al", 0.6436, 0.1558, 0.8709], ["O", 0.1636, 0.3406, 0.6575], ["O", 0.4912, 0.8617, 0.8181], ["Al", 0.456, 0.6069, 0.9459], ["O", 1.0, 0.0342, 0.7523], ["O", 0.3573, 0.7238, 0.6591], ["Al", 0.9087, 0.7293, 0.6964], ["Al", 0.0979, 0.4132, 0.6854], ["O", 0.2464, 0.8785, 0.6933], ["Al", 0.5994, 0.656, 0.8857], ["O", 0.0324, 0.1694, 0.8609], ["O", 0.0138, 0.7835, 0.7294], ["O", 0.2516, 0.6247, 0.7983], ["O", 0.0524, 0.662, 0.9149], ["O", 0.2566, 0.2217, 0.9073], ["O", 0.0415, 0.5453, 0.9614], ["Al", 0.1805, 0.7025, 0.7748], ["Al", 0.876, 0.4714, 0.6809], ["O", 0.5009, 0.0383, 0.6641], ["Al", 0.6097, 0.2878, 0.8153], ["O", 0.697, 0.8249, 0.7566], ["O", 0.3057, 0.08, 0.7417], ["Al", 0.5754, 0.6237, 0.7588], ["O", 0.8098, 0.3972, 0.7598], ["O", 0.2938, 0.1876, 0.6596], ["O", 0.9958, 0.0286, 0.6611], ["O", 0.3244, 0.1444, 0.9607], ["O", 0.8342, 0.6547, 0.957], ["O", 0.453, 0.5679, 0.9093], ["Al", 0.2159, 0.0525, 0.8895], ["Al", 0.2808, 0.4152, 0.7326], ["Al", 0.1494, 0.7059, 0.8796], ["O", 0.6889, 0.1916, 0.7166], ["O", 0.4864, 0.8274, 0.7065], ["O", 0.8731, 0.2117, 0.7544], ["O", 0.1366, 0.3653, 0.7568], ["O", 0.2388, 0.8617, 0.8542], ["O", 0.5016, 0.7058, 0.8636], ["Al", 0.3064, 0.1665, 0.818], ["O", 0.7156, 0.3407, 0.6619], ["Al", 0.8567, 0.1965, 0.7126], ["O", 0.4302, 0.4241, 0.7511], ["Al", 0.1023, 0.5575, 0.8212], ["Ti", 0.8637, 0.5745, 0.7489], ["Al", 0.4327, 0.2656, 0.7395], ["Al", 0.6017, 0.8709, 0.8487], ["Al", 0.1958, 0.6737, 0.94], ["O", 0.7519, 0.7874, 0.9061], ["O", 0.7532, 0.4198, 0.8346], ["O", 0.6558, 0.8135, 0.6612], ["O", 0.8047, 0.1171, 0.6626], ["Al", 0.4947, 0.4917, 0.8322], ["O", 0.5563, 0.6311, 0.716], ["O", 0.0193, 0.9253, 0.8257], ["Al", 0.2915, 0.2727, 0.9437], ["O", 0.6203, 0.1846, 0.9075], ["O", 0.7293, 0.3572, 0.9602], ["O", 0.149, 0.3843, 0.8923], ["Al", 0.9567, 0.1196, 0.9459], ["O", 0.6446, 0.5705, 0.8587], ["O", 0.554, 0.0085, 0.7587], ["O", 0.4483, 0.7024, 0.7593], ["O", 0.4712, 0.3325, 0.8168], ["Al", 0.8443, 0.9176, 0.7349], ["O", 0.2415, 0.8392, 0.9605]]}, "structure_after_r2scan": {"lattice_angstrom": [[9.567, 5.524, 0.0], [-9.567, 5.524, 0.0], [0.0, 0.0, 45.213]], "sites_fractional": [["Ga", 0.0044, 0.5017, 0.6196], ["Ga", 0.1663, 0.8368, 0.6155], ["Ga", 0.0016, 0.0109, 0.6207], ["Ga", 0.1685, 0.3418, 0.6179], ["Ga", 0.3382, 0.6805, 0.6202], ["Ga", 0.3282, 0.1726, 0.6208], ["Ga", 0.5004, 0.5063, 0.6217], ["Ga", 0.665, 0.8346, 0.6208], ["Ga", 0.508, 0.0128, 0.6225], ["Ga", 0.6767, 0.3413, 0.6209], ["Ga", 0.8421, 0.6714, 0.6227], ["Ga", 0.8326, 0.1654, 0.6229], ["N", 0.168, 0.6718, 0.6056], ["N", 0.335, 0.006, 0.6079], ["N", 0.1665, 0.1727, 0.6046], ["N", 0.3381, 0.5123, 0.606], ["N", 0.505, 0.8461, 0.606], ["N", 0.5036, 0.3376, 0.6084], ["N", 0.6719, 0.6682, 0.6078], ["N", 0.8321, 0.9998, 0.606], ["N", 0.6702, 0.1733, 0.6066], ["N", 0.8392, 0.5065, 0.6062], ["N", 0.0023, 0.8422, 0.6069], ["N", 0.9963, 0.3325, 0.6056], ["Ga", 0.1669, 0.666, 0.5624], ["Ga", 0.3354, 0.0021, 0.5633], ["Ga", 0.166, 0.1669, 0.5626], ["Ga", 0.3345, 0.5018, 0.5632], ["Ga", 0.5015, 0.8357, 0.5634], ["Ga", 0.5011, 0.3344, 0.5642], ["Ga", 0.6676, 0.6669, 0.5642], ["Ga", 0.8329, 0.0003, 0.5636], ["Ga", 0.6678, 0.1673, 0.5638], ["Ga", 0.8338, 0.5007, 0.5634], ["Ga", 0.9985, 0.8344, 0.5631], ["Ga", 0.9982, 0.3319, 0.5631], ["N", 0.0, 0.5, 0.549], ["N", 0.1667, 0.8333, 0.549], ["N", 0.0, 0.0, 0.549], ["N", 0.1667, 0.3333, 0.549], ["N", 0.3333, 0.6667, 0.549], ["N", 0.3333, 0.1667, 0.549], ["N", 0.5, 0.5, 0.549], ["N", 0.6667, 0.8333, 0.549], ["N", 0.5, 0.0, 0.549], ["N", 0.6667, 0.3333, 0.549], ["N", 0.8333, 0.6667, 0.549], ["N", 0.8333, 0.1667, 0.549], ["Ga", 0.0, 0.5, 0.5057], ["Ga", 0.1667, 0.8333, 0.5057], ["Ga", 0.0, 0.0, 0.5057], ["Ga", 0.1667, 0.3333, 0.5057], ["Ga", 0.3333, 0.6667, 0.5057], ["Ga", 0.3333, 0.1667, 0.5057], ["Ga", 0.5, 0.5, 0.5057], ["Ga", 0.6667, 0.8333, 0.5057], ["Ga", 0.5, 0.0, 0.5057], ["Ga", 0.6667, 0.3333, 0.5057], ["Ga", 0.8333, 0.6667, 0.5057], ["Ga", 0.8333, 0.1667, 0.5057], ["N", 0.1667, 0.6667, 0.4915], ["N", 0.3333, 1.0, 0.4915], ["N", 0.1667, 0.1667, 0.4915], ["N", 0.3333, 0.5, 0.4915], ["N", 0.5, 0.8333, 0.4915], ["N", 0.5, 0.3333, 0.4915], ["N", 0.6667, 0.6667, 0.4915], ["N", 0.8333, 1.0, 0.4915], ["N", 0.6667, 0.1667, 0.4915], ["N", 0.8333, 0.5, 0.4915], ["N", 0.0, 0.8333, 0.4915], ["N", 1.0, 0.3333, 0.4915], ["Ga", 0.1667, 0.6667, 0.4482], ["Ga", 0.3333, 1.0, 0.4482], ["Ga", 0.1667, 0.1667, 0.4482], ["Ga", 0.3333, 0.5, 0.4482], ["Ga", 0.5, 0.8333, 0.4482], ["Ga", 0.5, 0.3333, 0.4482], ["Ga", 0.6667, 0.6667, 0.4482], ["Ga", 0.8333, 1.0, 0.4482], ["Ga", 0.6667, 0.1667, 0.4482], ["Ga", 0.8333, 0.5, 0.4482], ["Ga", 0.0, 0.8333, 0.4482], ["Ga", 1.0, 0.3333, 0.4482], ["N", 0.0, 0.5, 0.4341], ["N", 0.1667, 0.8333, 0.4341], ["N", 0.0, 0.0, 0.4341], ["N", 0.1667, 0.3333, 0.4341], ["N", 0.3333, 0.6667, 0.4341], ["N", 0.3333, 0.1667, 0.4341], ["N", 0.5, 0.5, 0.4341], ["N", 0.6667, 0.8333, 0.4341], ["N", 0.5, 0.0, 0.4341], ["N", 0.6667, 0.3333, 0.4341], ["N", 0.8333, 0.6667, 0.4341], ["N", 0.8333, 0.1667, 0.4341], ["Ga", 0.0, 0.5, 0.3908], ["Ga", 0.1667, 0.8333, 0.3908], ["Ga", 0.0, 0.0, 0.3908], ["Ga", 0.1667, 0.3333, 0.3908], ["Ga", 0.3333, 0.6667, 0.3908], ["Ga", 0.3333, 0.1667, 0.3908], ["Ga", 0.5, 0.5, 0.3908], ["Ga", 0.6667, 0.8333, 0.3908], ["Ga", 0.5, 0.0, 0.3908], ["Ga", 0.6667, 0.3333, 0.3908], ["Ga", 0.8333, 0.6667, 0.3908], ["Ga", 0.8333, 0.1667, 0.3908], ["N", 0.1667, 0.6667, 0.3766], ["N", 0.3333, 1.0, 0.3766], ["N", 0.1667, 0.1667, 0.3766], ["N", 0.3333, 0.5, 0.3766], ["N", 0.5, 0.8333, 0.3766], ["N", 0.5, 0.3333, 0.3766], ["N", 0.6667, 0.6667, 0.3766], ["N", 0.8333, 1.0, 0.3766], ["N", 0.6667, 0.1667, 0.3766], ["N", 0.8333, 0.5, 0.3766], ["N", 0.0, 0.8333, 0.3766], ["N", 1.0, 0.3333, 0.3766], ["H", 0.3333, 1.0, 0.3541], ["H", 0.1667, 0.1667, 0.3541], ["H", 0.3333, 0.5, 0.3541], ["H", 0.5, 0.8333, 0.3541], ["H", 0.6667, 0.6667, 0.3541], ["H", 0.6667, 0.1667, 0.3541], ["H", 0.8333, 0.5, 0.3541], ["H", 0.0, 0.8333, 0.3541], ["H", 1.0, 0.3333, 0.3541], ["Ga", 0.0034, 0.501, 0.9996], ["Ga", 0.1728, 0.8292, 0.999], ["Ga", 0.9903, 0.9874, 0.9995], ["Ga", 0.1584, 0.3219, 0.9998], ["Ga", 0.3277, 0.6612, 0.001], ["Ga", 0.3303, 0.1585, 0.0015], ["Ga", 0.4896, 0.4858, 0.0004], ["Ga", 0.657, 0.8189, 0.0], ["Ga", 0.5023, 0.0027, 0.9988], ["Ga", 0.6719, 0.3334, 0.9999], ["Ga", 0.8321, 0.6575, 0.9982], ["Ga", 0.8281, 0.1599, 0.0029], ["N", 0.1674, 0.665, 0.0156], ["N", 0.3342, 0.9963, 0.0149], ["N", 0.1597, 0.1559, 0.0142], ["N", 0.3256, 0.4912, 0.0145], ["N", 0.4977, 0.8315, 0.0131], ["N", 0.5003, 0.3266, 0.0137], ["N", 0.662, 0.6542, 0.0138], ["N", 0.8253, 0.9883, 0.0146], ["N", 0.6658, 0.166, 0.0152], ["N", 0.836, 0.4985, 0.0145], ["N", 0.0009, 0.8268, 0.0122], ["N", 0.998, 0.3301, 0.0139], ["Ga", 0.1668, 0.6668, 0.0578], ["Ga", 0.3335, 0.9991, 0.0575], ["Ga", 0.1655, 0.1652, 0.0574], ["Ga", 0.332, 0.4989, 0.0575], ["Ga", 0.4999, 0.8339, 0.0569], ["Ga", 0.5007, 0.3328, 0.0573], ["Ga", 0.6666, 0.6648, 0.0571], ["Ga", 0.8323, 0.998, 0.0577], ["Ga", 0.6659, 0.1667, 0.0578], ["Ga", 0.8341, 0.5004, 0.0573], ["Ga", 0.0006, 0.8323, 0.0565], ["Ga", 0.0006, 0.3341, 0.0573], ["N", 0.0, 0.5, 0.0716], ["N", 0.1667, 0.8333, 0.0716], ["N", 0.0, 0.0, 0.0716], ["N", 0.1667, 0.3333, 0.0716], ["N", 0.3333, 0.6667, 0.0716], ["N", 0.3333, 0.1667, 0.0716], ["N", 0.5, 0.5, 0.0716], ["N", 0.6667, 0.8333, 0.0716], ["N", 0.5, 0.0, 0.0716], ["N", 0.6667, 0.3333, 0.0716], ["N", 0.8333, 0.6667, 0.0716], ["N", 0.8333, 0.1667, 0.0716], ["Ga", 0.0, 0.5, 0.1149], ["Ga", 0.1667, 0.8333, 0.1149], ["Ga", 0.0, 0.0, 0.1149], ["Ga", 0.1667, 0.3333, 0.1149], ["Ga", 0.3333, 0.6667, 0.1149], ["Ga", 0.3333, 0.1667, 0.1149], ["Ga", 0.5, 0.5, 0.1149], ["Ga", 0.6667, 0.8333, 0.1149], ["Ga", 0.5, 0.0, 0.1149], ["Ga", 0.6667, 0.3333, 0.1149], ["Ga", 0.8333, 0.6667, 0.1149], ["Ga", 0.8333, 0.1667, 0.1149], ["N", 0.1667, 0.6667, 0.129], ["N", 0.3333, 1.0, 0.129], ["N", 0.1667, 0.1667, 0.129], ["N", 0.3333, 0.5, 0.129], ["N", 0.5, 0.8333, 0.129], ["N", 0.5, 0.3333, 0.129], ["N", 0.6667, 0.6667, 0.129], ["N", 0.8333, 1.0, 0.129], ["N", 0.6667, 0.1667, 0.129], ["N", 0.8333, 0.5, 0.129], ["N", 0.0, 0.8333, 0.129], ["N", 1.0, 0.3333, 0.129], ["Ga", 0.1667, 0.6667, 0.1723], ["Ga", 0.3333, 1.0, 0.1723], ["Ga", 0.1667, 0.1667, 0.1723], ["Ga", 0.3333, 0.5, 0.1723], ["Ga", 0.5, 0.8333, 0.1723], ["Ga", 0.5, 0.3333, 0.1723], ["Ga", 0.6667, 0.6667, 0.1723], ["Ga", 0.8333, 1.0, 0.1723], ["Ga", 0.6667, 0.1667, 0.1723], ["Ga", 0.8333, 0.5, 0.1723], ["Ga", 0.0, 0.8333, 0.1723], ["Ga", 1.0, 0.3333, 0.1723], ["N", 0.0, 0.5, 0.1865], ["N", 0.1667, 0.8333, 0.1865], ["N", 0.0, 0.0, 0.1865], ["N", 0.1667, 0.3333, 0.1865], ["N", 0.3333, 0.6667, 0.1865], ["N", 0.3333, 0.1667, 0.1865], ["N", 0.5, 0.5, 0.1865], ["N", 0.6667, 0.8333, 0.1865], ["N", 0.5, 0.0, 0.1865], ["N", 0.6667, 0.3333, 0.1865], ["N", 0.8333, 0.6667, 0.1865], ["N", 0.8333, 0.1667, 0.1865], ["Ga", 0.0, 0.5, 0.2298], ["Ga", 0.1667, 0.8333, 0.2298], ["Ga", 0.0, 0.0, 0.2298], ["Ga", 0.1667, 0.3333, 0.2298], ["Ga", 0.3333, 0.6667, 0.2298], ["Ga", 0.3333, 0.1667, 0.2298], ["Ga", 0.5, 0.5, 0.2298], ["Ga", 0.6667, 0.8333, 0.2298], ["Ga", 0.5, 0.0, 0.2298], ["Ga", 0.6667, 0.3333, 0.2298], ["Ga", 0.8333, 0.6667, 0.2298], ["Ga", 0.8333, 0.1667, 0.2298], ["N", 0.1667, 0.6667, 0.2439], ["N", 0.3333, 1.0, 0.2439], ["N", 0.1667, 0.1667, 0.2439], ["N", 0.3333, 0.5, 0.2439], ["N", 0.5, 0.8333, 0.2439], ["N", 0.5, 0.3333, 0.2439], ["N", 0.6667, 0.6667, 0.2439], ["N", 0.8333, 1.0, 0.2439], ["N", 0.6667, 0.1667, 0.2439], ["N", 0.8333, 0.5, 0.2439], ["N", 0.0, 0.8333, 0.2439], ["N", 1.0, 0.3333, 0.2439], ["H", 0.3333, 1.0, 0.2665], ["H", 0.1667, 0.1667, 0.2665], ["H", 0.3333, 0.5, 0.2665], ["H", 0.5, 0.8333, 0.2665], ["H", 0.6667, 0.6667, 0.2665], ["H", 0.6667, 0.1667, 0.2665], ["H", 0.8333, 0.5, 0.2665], ["H", 0.0, 0.8333, 0.2665], ["H", 1.0, 0.3333, 0.2665], ["Ti", 0.4726, 0.6706, 0.6877], ["O", 0.8212, 0.2413, 0.8592], ["Al", 0.8494, 0.2539, 0.8187], ["O", 0.7704, 0.0164, 0.7143], ["Al", 0.8764, 0.9584, 0.8882], ["Al", 0.9798, 0.4101, 0.7585], ["O", 0.9468, 0.4025, 0.7079], ["O", 0.2756, 0.2916, 0.7083], ["O", 0.5453, 0.9854, 0.8671], ["O", 0.4781, 0.5044, 0.6626], ["O", 0.0687, 0.7069, 0.8053], ["O", 0.2552, 0.1608, 0.8554], ["O", 0.5239, 0.1714, 0.8444], ["Al", 0.4091, 0.3426, 0.6812], ["O", 0.5306, 0.2391, 0.7662], ["O", 0.18, 0.2016, 0.7972], ["Al", 0.2951, 0.57, 0.8797], ["O", 0.0523, 0.5906, 0.7523], ["O", 0.9714, 0.685, 0.8594], ["Al", 0.4124, 0.9806, 0.8377], ["O", 0.7271, 0.614, 0.762], ["Al", 0.7906, 0.7873, 0.9433], ["O", 0.517, 0.6201, 0.8031], ["Al", 0.0669, 0.82, 0.833], ["O", 0.2734, 0.8671, 0.7568], ["Al", 0.9485, 0.0443, 0.833], ["O", 0.5093, 0.2915, 0.7023], ["O", 0.0215, 0.4979, 0.6596], ["Ti", 0.717, 0.2182, 0.9382], ["O", 0.884, 0.3458, 0.9177], ["O", 0.9221, 0.9574, 0.9586], ["O", 0.8231, 0.1485, 0.9624], ["Ti", 0.0401, 0.192, 0.7748], ["O", 0.337, 0.4518, 0.8546], ["O", 0.3425, 0.0418, 0.8057], ["O", 0.1253, 0.2536, 0.9594], ["O", 0.5202, 0.0568, 0.9594], ["O", 0.8929, 0.1072, 0.9091], ["O", 0.419, 0.4451, 0.9606], ["O", 0.2718, 0.5306, 0.7031], ["O", 0.8457, 0.8534, 0.7006], ["O", 0.9029, 0.131, 0.8068], ["O", 0.6959, 0.2121, 0.8002], ["Al", 0.564, 0.8789, 0.7425], ["Al", 0.3541, 0.0152, 0.9432], ["O", 0.6233, 0.7484, 0.96], ["O", 0.8188, 0.5592, 0.7088], ["Al", 0.3868, 0.8782, 0.6819], ["O", 0.2713, 0.6935, 0.904], ["O", 0.9049, 0.6697, 0.6607], ["Al", 0.2107, 0.2901, 0.8718], ["O", 0.7766, 0.5135, 0.8995], ["Al", 0.4265, 0.7124, 0.7973], ["Al", 0.7894, 0.5552, 0.8608], ["Al", 0.4029, 0.0442, 0.7678], ["O", 0.9877, 0.4076, 0.8033], ["Al", 0.195, 0.914, 0.7274], ["Ti", 0.882, 0.5247, 0.9293], ["O", 0.3239, 0.647, 0.96], ["Al", 0.8061, 0.9704, 0.6777], ["O", 0.0242, 0.2361, 0.701], ["Al", 0.1322, 0.1956, 0.6788], ["O", 0.0288, 0.9564, 0.8926], ["O", 0.1605, 0.5893, 0.8563], ["O", 0.7805, 0.939, 0.8542], ["O", 0.3047, 0.0016, 0.9077], ["Al", 0.6864, 0.2116, 0.7588], ["Al", 0.5982, 0.2085, 0.6862], ["Al", 0.96, 0.2723, 0.8864], ["Al", 0.6386, 0.1672, 0.8702], ["O", 0.1645, 0.3488, 0.6576], ["O", 0.4856, 0.8716, 0.8177], ["Al", 0.4523, 0.6127, 0.9457], ["O", 0.9966, 0.0468, 0.7521], ["O", 0.3556, 0.7342, 0.6587], ["Al", 0.9057, 0.7385, 0.6964], ["Al", 0.0962, 0.4198, 0.6856], ["O", 0.2452, 0.8892, 0.6928], ["Al", 0.5921, 0.6654, 0.8854], ["O", 0.0279, 0.1813, 0.8603], ["O", 0.0129, 0.795, 0.7289], ["O", 0.2464, 0.6358, 0.7981], ["O", 0.0458, 0.6672, 0.9145], ["O", 0.2517, 0.2301, 0.9069], ["O", 0.0366, 0.5505, 0.9609], ["Al", 0.1758, 0.7143, 0.7747], ["Al", 0.8753, 0.479, 0.6817], ["O", 0.5006, 0.048, 0.6639], ["Al", 0.6062, 0.2995, 0.8147], ["O", 0.6932, 0.8354, 0.7569], ["O", 0.3033, 0.0905, 0.7409], ["Al", 0.5722, 0.6346, 0.7593], ["O", 0.8064, 0.4084, 0.7593], ["O", 0.2936, 0.1968, 0.6595], ["O", 0.9954, 0.0362, 0.6611], ["O", 0.3214, 0.1495, 0.9603], ["O", 0.8294, 0.6604, 0.9568], ["O", 0.4476, 0.5754, 0.909], ["Al", 0.2095, 0.0606, 0.889], ["Al", 0.2804, 0.4269, 0.7327], ["Al", 0.1436, 0.7159, 0.8791], ["O", 0.689, 0.2031, 0.7163], ["O", 0.4848, 0.837, 0.7064], ["O", 0.8698, 0.2223, 0.7545], ["O", 0.1334, 0.376, 0.7559], ["O", 0.2322, 0.8718, 0.8535], ["O", 0.4941, 0.7166, 0.8638], ["Al", 0.3028, 0.178, 0.8178], ["O", 0.7159, 0.3485, 0.6619], ["Al", 0.8553, 0.2053, 0.7133], ["O", 0.4288, 0.4349, 0.751], ["Al", 0.0966, 0.5673, 0.8207], ["Ti", 0.8613, 0.5859, 0.7492], ["Al", 0.4296, 0.2758, 0.7393], ["Al", 0.5943, 0.8812, 0.8486], ["Al", 0.19, 0.6791, 0.9394], ["O", 0.7453, 0.7946, 0.906], ["O", 0.749, 0.4343, 0.8334], ["O", 0.6536, 0.82, 0.6612], ["O", 0.8011, 0.1207, 0.6617], ["Al", 0.4895, 0.5007, 0.8319], ["O", 0.554, 0.641, 0.7162], ["O", 0.0103, 0.9337, 0.8251], ["Al", 0.2894, 0.2787, 0.9433], ["O", 0.615, 0.1927, 0.9071], ["O", 0.7223, 0.3614, 0.9597], ["O", 0.1438, 0.3936, 0.8921], ["Al", 0.9544, 0.1262, 0.9453], ["O", 0.6385, 0.581, 0.8584], ["O", 0.5505, 0.0196, 0.7581], ["O", 0.4434, 0.7113, 0.7591], ["O", 0.4669, 0.3431, 0.8162], ["Al", 0.8407, 0.9272, 0.7352], ["O", 0.2363, 0.8442, 0.96]]}, "definitions": "The barrier for holes is the channel's valence edge less the insulator's, and that for electrons is the insulator's conduction edge less the channel's. By our own rule, the glass's valence edge passes over one filled level for every 20 anions, which in oxides usually puts it 0.2 to 0.7 eV under the highest, and with nitrogen can put it further. Its conduction edge passes over up to as many empty levels that are spread over fewer than ten atoms.", "run_times": ["r²SCAN and HSE06 on the channel's crystal (4 atoms): 11 s on 16 vCPUs (Intel Xeon).", "melt, quench and vibrations of the glass with PET-MAD, 6 runs (125 atoms): 1,057 to 2,979 s each on 4 vCPUs (AMD EPYC, Intel Xeon).", "r²SCAN relaxation of the glass in the DFT code, 6 runs (125 atoms): 115 to 722 s each on 16 vCPUs (AMD EPYC, Intel Xeon).", "levels of the glass in the DFT code, once with HSE06 and twice with dielectric-dependent PBE0, 6 runs (125 atoms): 191 to 329 s each on 16 vCPUs (AMD EPYC).", "melt and quench of the insulator on the channel with PET-MAD, 10 runs (302 atoms): 1,320 to 2,757 s each on 16 vCPUs (AMD EPYC).", "r²SCAN relaxation of the stack in the DFT code, 10 runs (392 atoms): 227 to 658 s each on 16 vCPUs (AMD EPYC, Intel Xeon)."]}